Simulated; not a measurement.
{"material": "amorphous SiO₂/largely crystalline HfO₂ with an oxide layer of 75% Ti and 25% Y", "family": "dipole layers between amorphous silica and largely crystalline hafnia", "design": {"dopant": "Ti", "codopant": "Y", "share": 25}, "added_cations_1e14_per_cm2": {"Ti": 5.44, "Y": 1.81}, "method": "Learned potentials made this structure. NEP89 quenched the two films, and PET-MAD relaxed them, and then, with every mass set to 25 u, melted the middle of the stack at 5000 K, held it at 3200 K for 4.5 ps, cooled it to 1400 K in 9 ps and then to 100 K, and relaxed it. r²SCAN at 500 eV (PAW, Γ point, dipole correction) then relaxed it for up to 12 steps, towards 0.12 eV/Å. Atoms tagged 0 stayed where the potentials put them, and those tagged 2 moved as one body. The undoped stacks' and crystalline oxides' values were calculated beforehand in the DFT code, with the same PAW files. A threshold shift is the vacuum step of a blank, which is the same stack with a layer of HfO₂, less this stack's.", "check_against_measurements": "This method missed its check: for six elements, differences between mean shifts were 0.32 V off, where 0.25 was allowed and predicting no change gives 0.44. That supports a large change's direction, and not its size. The other quantities are unchecked. Measured with Ti alone, in other stacks: about +0.25 V for 1 nm of its oxide (Maeng et al., Applied Physics Letters 96, 082905, 2010). Measured with Y alone, in other stacks: −0.14 V for 0.1 nm of its oxide, and −0.22 V for 0.7 nm (Zheng et al., IEEE Transactions on Electron Devices, 2022).", "limits": "There is no silicon channel, gate metal or fixed charge, and the layer was put at the interface by hand. The potentials have no explicit long-range electrostatics. PET-MAD's energies favour large dipoles more than r²SCAN's do, so it probably exaggerates differences between layers. The slab's free faces can set its gap. The melt's height is fixed by an assumed volume for each oxide, which the added thickness mostly repeats.", "note": "This is one small glass. Its step scatters from glass to glass by 0.6 to 1.2 V, depending on the layer, so only the mean of many is a prediction. A state's shares are as the DFT code divides it among the atoms, and another division would give other shares.", "zero_of_the_shifts": "The blank only adds HfO₂ to HfO₂, which should shift nothing, yet its vacuum step lies 0.26 ± 0.05 V from that of the stack with no layer, for an unknown cause. So the zero of these shifts is unsure by about that much, and those from the blank were mostly more negative than the measured ones. This layer's mean shift is negative from the blank and positive from the stack with no layer, so the calculation doesn't show which way it moves a threshold.", "threshold_shift_of_all_cells_V": {"mean": -0.105, "standard_error": 0.063, "cells": 127, "mean_from_the_stack_with_no_layer": 0.158}, "r2SCAN": {"vacuum_step_hafnia_less_silica_eV": -1.645, "slab_gap_eV": 3.385, "highest_filled_state_shares": {"O": 0.94, "Si": 0.0, "Hf": 0.04, "Y": 0.01, "Ti": 0.01}, "lowest_empty_state_shares": {"O": 0.24, "Si": 0.0, "Hf": 0.03, "Y": 0.0, "Ti": 0.72}, "threshold_shift_V": -0.196, "largest_force_left_eV_per_angstrom": 0.082, "dopants": {"Ti": {"effective_coordination_number": 4.3, "oxygen_bond_angstrom": 1.859, "share_of_its_oxygens_on_Si": 0.35, "share_of_its_oxygens_on_Hf": 0.52}, "Y": {"effective_coordination_number": 5.03, "oxygen_bond_angstrom": 2.266, "share_of_its_oxygens_on_Si": 0.09, "share_of_its_oxygens_on_Hf": 0.64}}, "Si_O_Si_bridges": 42, "oxygens_on_one_Si": 12, "O_O_bonds": 0}, "structure_from_the_learned_potentials": {"cell_angstrom": [10.5, 10.5, 29.0], "elements": "O Si O Si O O Si Si O Si O Si O O O O Si O O O O Si Si O O O Si O O O O O Si O O O O Si O O O O Si O O Si Si Si O O O Si O O Si O O O O O O Si Si O O O O O Si Si Si Si O Hf O O Hf O O O Hf Hf O O O Hf O Hf O Hf O O Hf O O O O Hf O O O O O Hf Hf O O Hf Hf O O Hf Hf O Hf O O Hf O O O O O O O O Hf O Hf O Hf O O O O O O Hf O O O Hf Hf Hf Y Ti Ti Ti Ti O O O O Y O O Ti O O O O O O O O O Ti", "tags": "00111000011111000101011110011001010101110110101111110011011000000000001111222222211212111121222212111111212122222222212111122221112212121111211111111111111111111111111", "positions_angstrom": [[10.264, 2.8, 5.48], [2.263, 7.018, 7.025], [3.951, 6.732, 14.198], [0.113, 9.406, 15.291], [3.968, 7.329, 10.89], [3.798, 2.827, 8.27], [10.419, 5.594, 7.52], [8.931, 3.667, 5.989], [3.517, 6.931, 6.022], [4.772, 8.527, 11.616], [6.151, 2.985, 9.359], [4.571, 2.686, 9.671], [7.702, 3.874, 11.16], [4.49, 1.118, 10.112], [2.628, 7.058, 8.605], [5.298, 7.05, 7.845], [6.586, 6.3, 8.438], [9.575, 8.801, 16.394], [7.691, 7.498, 8.503], [8.797, 6.368, 10.61], [1.378, 5.684, 6.841], [0.999, 1.483, 11.978], [3.512, 0.196, 13.273], [8.973, 2.293, 9.787], [0.711, 0.276, 10.929], [4.754, 1.205, 6.328], [3.985, 2.627, 6.665], [7.014, 1.004, 10.63], [10.129, 1.882, 12.742], [5.816, 10.239, 8.299], [1.142, 0.468, 6.11], [3.676, 9.615, 12.078], [9.658, 3.0, 8.55], [2.1, 0.94, 13.038], [2.437, 2.69, 6.117], [2.862, 4.137, 13.246], [10.167, 6.987, 8.297], [7.498, 5.489, 11.113], [3.994, 3.652, 10.834], [5.774, 9.234, 10.579], [7.506, 3.908, 5.203], [1.47, 8.187, 10.581], [5.795, 0.159, 9.878], [3.308, 9.922, 7.42], [3.584, 9.831, 14.637], [5.055, 7.336, 6.258], [0.605, 9.458, 10.001], [9.052, 7.452, 9.396], [6.371, 5.799, 9.974], [7.664, 2.69, 13.522], [9.562, 8.882, 9.953], [2.451, 4.083, 14.851], [1.452, 8.335, 6.516], [1.031, 9.946, 8.517], [2.528, 6.989, 10.236], [1.547, 2.883, 11.306], [5.306, 8.948, 6.034], [2.15, 5.519, 10.917], [7.173, 5.808, 12.671], [5.923, 6.235, 5.393], [10.247, 4.506, 8.702], [1.723, 9.815, 7.095], [6.281, 4.722, 5.964], [6.855, 5.044, 7.453], [4.933, 3.802, 6.036], [8.547, 2.899, 7.372], [9.44, 5.187, 6.299], [0.447, 2.175, 7.965], [0.943, 2.064, 6.396], [4.836, 10.209, 6.993], [2.615, 4.088, 11.61], [7.441, 2.546, 10.265], [3.555, 7.928, 16.671], [0.189, 9.355, 18.253], [0.417, 6.396, 23.734], [0.412, 8.837, 23.796], [9.166, 2.449, 23.373], [2.162, 6.445, 21.775], [3.912, 6.394, 23.732], [2.164, 1.197, 21.791], [2.162, 7.691, 23.364], [3.297, 3.871, 18.297], [9.296, 6.296, 15.559], [9.163, 9.17, 21.982], [3.706, 5.044, 20.078], [5.665, 2.449, 23.373], [4.123, 10.436, 20.152], [5.739, 1.379, 19.703], [0.296, 0.301, 19.982], [2.05, 6.713, 19.585], [5.66, 6.449, 21.774], [1.482, 2.798, 15.144], [0.416, 5.032, 22.257], [2.163, 3.915, 21.976], [7.414, 8.837, 23.797], [0.414, 3.594, 23.792], [9.026, 6.035, 18.085], [9.163, 7.693, 23.366], [7.438, 5.231, 20.038], [1.604, 5.4, 15.227], [10.122, 3.904, 17.098], [6.922, 9.261, 16.619], [3.962, 2.39, 19.527], [9.468, 6.965, 19.849], [3.914, 10.284, 22.273], [0.58, 8.138, 20.104], [9.166, 6.445, 21.778], [0.452, 2.07, 16.609], [7.415, 10.285, 22.276], [5.665, 3.92, 21.978], [7.415, 1.152, 23.75], [2.164, 2.447, 23.374], [0.414, 10.284, 22.274], [9.167, 3.915, 21.974], [7.417, 5.031, 22.255], [0.417, 1.15, 23.75], [3.912, 8.836, 23.794], [7.954, 7.564, 16.879], [3.915, 1.15, 23.749], [6.329, 7.292, 18.253], [9.665, 2.871, 19.54], [0.394, 5.502, 20.162], [5.815, 4.426, 14.506], [5.665, 9.174, 21.986], [7.417, 3.594, 23.788], [5.664, 1.201, 21.791], [5.663, 7.692, 23.364], [3.966, 7.482, 19.544], [0.363, 5.822, 16.72], [7.236, 2.444, 18.798], [3.913, 5.031, 22.257], [2.163, 9.17, 21.983], [7.444, 4.272, 16.634], [9.165, 1.196, 21.792], [1.986, 5.28, 18.08], [7.412, 6.397, 23.728], [5.947, 2.151, 16.003], [2.371, 0.923, 19.607], [1.855, 2.278, 18.106], [7.439, 0.239, 20.221], [3.913, 3.592, 23.79], [7.349, 0.621, 16.777], [5.505, 6.066, 19.543], [8.458, 4.069, 18.471], [8.11, 4.818, 14.545], [5.658, 3.978, 16.242], [8.931, 1.185, 13.94], [3.035, 8.1, 15.051], [5.714, 6.557, 13.863], [9.124, 1.783, 15.624], [4.692, 1.327, 13.241], [2.24, 9.868, 18.454], [3.626, 3.879, 16.058], [4.666, 8.986, 18.125], [8.835, 8.5, 18.756], [0.902, 7.449, 17.824], [6.152, 1.913, 14.144], [7.16, 0.456, 14.554], [1.192, 8.29, 14.867], [0.779, 0.036, 16.304], [9.809, 10.053, 14.056], [6.761, 6.772, 15.294], [5.181, 4.657, 18.002], [5.67, 0.463, 17.964], [9.166, 0.611, 17.941], [5.727, 8.036, 12.807], [9.054, 1.224, 19.744]]}, "structure_after_r2SCAN": {"cell_angstrom": [10.5, 10.5, 29.0], "elements": "O Si O Si O O Si Si O Si O Si O O O O Si O O O O Si Si O O O Si O O O O O Si O O O O Si O O O O Si O O Si Si Si O O O Si O O Si O O O O O O Si Si O O O O O Si Si Si Si O Hf O O Hf O O O Hf Hf O O O Hf O Hf O Hf O O Hf O O O O Hf O O O O O Hf Hf O O Hf Hf O O Hf Hf O Hf O O Hf O O O O O O O O Hf O Hf O Hf O O O O O O Hf O O O Hf Hf Hf Y Ti Ti Ti Ti O O O O Y O O Ti O O O O O O O O O Ti", "tags": "00111000011111000101011110011001010101110110101111110011011000000000001111222222211212111121222212111111212122222222212111122221112212121111211111111111111111111111111", "positions_angstrom": [[10.264, 2.8, 5.48], [2.263, 7.018, 7.025], [3.613, 6.642, 13.903], [-0.318, 9.348, 14.978], [3.868, 7.303, 10.907], [3.798, 2.827, 8.27], [10.419, 5.594, 7.52], [8.931, 3.667, 5.989], [3.517, 6.931, 6.022], [4.606, 8.56, 11.609], [6.103, 3.049, 9.517], [4.518, 2.688, 9.698], [7.852, 3.964, 11.086], [4.466, 1.116, 10.108], [2.628, 7.058, 8.605], [5.298, 7.05, 7.845], [6.586, 6.3, 8.438], [9.307, 8.597, 16.137], [7.691, 7.498, 8.503], [8.773, 6.438, 10.633], [1.378, 5.684, 6.841], [0.724, 1.475, 11.942], [3.153, 0.123, 13.234], [8.948, 2.269, 9.762], [0.563, 0.28, 10.874], [4.754, 1.205, 6.328], [3.985, 2.627, 6.665], [7.006, 0.992, 10.61], [9.798, 1.847, 12.616], [5.816, 10.239, 8.299], [1.142, 0.468, 6.11], [3.438, 9.604, 12.006], [9.658, 3.0, 8.55], [1.723, 0.852, 13.067], [2.437, 2.69, 6.117], [2.573, 4.133, 13.144], [10.167, 6.987, 8.297], [7.48, 5.539, 11.085], [3.812, 3.609, 10.825], [5.65, 9.261, 10.615], [7.506, 3.908, 5.203], [1.378, 8.174, 10.557], [5.772, 0.166, 9.874], [3.308, 9.922, 7.42], [3.27, 9.716, 14.569], [5.055, 7.336, 6.258], [0.538, 9.459, 9.97], [9.044, 7.467, 9.382], [6.338, 5.818, 9.966], [7.193, 2.544, 13.052], [9.499, 8.918, 9.895], [2.041, 4.126, 14.688], [1.452, 8.335, 6.516], [1.031, 9.946, 8.517], [2.436, 6.977, 10.217], [1.321, 2.851, 11.263], [5.306, 8.948, 6.034], [1.999, 5.501, 10.826], [7.003, 5.807, 12.612], [5.923, 6.235, 5.393], [10.247, 4.506, 8.702], [1.723, 9.815, 7.095], [6.281, 4.722, 5.964], [6.855, 5.044, 7.453], [4.933, 3.802, 6.036], [8.547, 2.899, 7.372], [9.44, 5.187, 6.299], [0.447, 2.175, 7.965], [0.943, 2.064, 6.396], [4.836, 10.209, 6.993], [2.397, 4.056, 11.518], [7.446, 2.565, 10.326], [2.999, 7.698, 16.406], [-0.218, 9.278, 17.948], [-0.046, 6.315, 23.464], [-0.052, 8.756, 23.526], [8.703, 2.369, 23.103], [1.699, 6.364, 21.505], [3.449, 6.314, 23.462], [1.7, 1.116, 21.521], [1.699, 7.61, 23.094], [2.884, 3.815, 18.036], [8.851, 6.16, 15.3], [8.7, 9.089, 21.712], [3.255, 4.982, 19.813], [5.202, 2.368, 23.103], [3.658, 10.366, 19.874], [5.284, 1.256, 19.402], [-0.139, 0.225, 19.7], [1.603, 6.59, 19.344], [5.197, 6.368, 21.505], [1.034, 2.87, 14.969], [-0.047, 4.951, 21.987], [1.7, 3.834, 21.706], [6.951, 8.757, 23.528], [-0.049, 3.513, 23.522], [8.568, 5.996, 17.865], [8.7, 7.612, 23.096], [6.939, 5.123, 19.773], [1.204, 5.467, 15.02], [9.67, 3.848, 16.923], [6.723, 9.288, 16.32], [3.539, 2.318, 19.251], [9.056, 6.951, 19.61], [3.45, 10.203, 22.004], [0.17, 8.08, 19.869], [8.703, 6.364, 21.509], [-0.01, 2.022, 16.369], [6.952, 10.204, 22.006], [5.202, 3.839, 21.708], [6.952, 1.071, 23.48], [1.701, 2.366, 23.104], [-0.05, 10.203, 22.004], [8.704, 3.834, 21.704], [6.954, 4.951, 21.985], [-0.046, 1.069, 23.48], [3.449, 8.755, 23.524], [7.515, 7.54, 16.658], [3.452, 1.069, 23.479], [5.876, 7.335, 18.042], [9.13, 2.789, 19.343], [-0.089, 5.422, 19.904], [5.501, 4.222, 14.197], [5.202, 9.093, 21.716], [6.954, 3.514, 23.518], [5.201, 1.12, 21.521], [5.2, 7.611, 23.094], [3.473, 7.437, 19.292], [-0.103, 5.758, 16.512], [6.778, 2.286, 18.383], [3.45, 4.95, 21.987], [1.7, 9.089, 21.713], [7.047, 4.215, 16.405], [8.702, 1.115, 21.523], [1.52, 5.157, 17.844], [6.949, 6.316, 23.458], [5.425, 2.229, 15.852], [1.922, 0.883, 19.338], [1.404, 2.23, 17.858], [6.993, 0.168, 19.938], [3.45, 3.512, 23.52], [6.876, 0.687, 16.553], [5.056, 6.069, 19.282], [7.984, 4.013, 18.247], [7.844, 4.564, 14.339], [5.26, 4.053, 16.008], [8.439, 1.155, 13.667], [2.607, 7.961, 14.761], [5.4, 6.493, 13.691], [8.682, 1.958, 15.273], [4.241, 1.337, 13.155], [1.813, 9.85, 18.131], [3.219, 3.929, 15.856], [4.014, 8.937, 17.827], [8.433, 8.49, 18.502], [0.472, 7.345, 17.642], [5.664, 2.057, 13.948], [6.659, 0.582, 14.454], [0.81, 8.345, 14.422], [0.328, 0.015, 15.966], [9.209, 9.984, 13.864], [6.198, 6.587, 15.268], [4.765, 4.676, 17.77], [5.185, 0.312, 17.68], [8.813, 0.619, 17.602], [5.524, 8.094, 12.852], [8.616, 1.112, 19.452]]}, "run_times": ["melt and quench of 2 cells with the learned potential PET-MAD, 64 runs (167 atoms): 3,027 to 7,310 s each on 4 vCPUs (AMD EPYC, Intel Xeon).", "r²SCAN relaxation, 128 runs (167 atoms): 113 to 884 s each on 16 vCPUs (AMD EPYC, Intel Xeon).", "HSE06 single point, 4 runs (167 atoms): 478 to 940 s each on 16 vCPUs (AMD EPYC, Intel Xeon)."]}